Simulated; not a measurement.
{"formula": "ZnCr2GeO6", "space_group": "R3", "property": "relaxed structure and formation energy", "method": {"name": "r²SCAN+U (U = 1 eV on Cr)", "program": "dft", "known_error": "On oxides and halides with a U in our tests, it missed measured formation enthalpies by 0.03 eV per atom and volumes by 1% on average. Its competing phases and elements may have used one too. Put on one zero, their energies agreed within 0.13 meV per atom in nine of ten, but about one magnetic run in fifty ended in another state."}, "notes": ["A learned potential took the relaxation's first steps, and DFT finished it. No distortion of lower symmetry was looked for, except any that an order of spins or orbitals brings, so the crystal may be unstable against one.", "The hull is built from a list of measured and predicted phases of these elements, in the same method. Most of those were relaxed by a learned potential and then loosely by DFT, which in a few left the potential's cell as it was.", "The energies of the metals with a U, and of O₂, F₂ and Cl₂, each have a shift that is fitted to measured formation enthalpies.", "A label such as Cr1 counts that element's sites, in the structure's order.", "The formation energy is relative to hcp Zn, Cr's fitted energy, diamond Ge and O₂'s fitted energy.", "Our list of phases has no other structure of this formula, so none was compared.", "In our tests on oxides, the gap in r²SCAN with a U missed measured ones by 0.5 eV on average, and was about as often too wide as too narrow.", "r²SCAN+U can choose the wrong magnetic order, or give one to a crystal that really has none."], "structure": {"cell": {"a": 5.007, "c": 13.548}, "sites": [["Zn", "3a", 0, 0, 0], ["Cr", "3a", 0, 0, 0.2141], ["Cr", "3a", 0, 0, 0.7197], ["Ge", "3a", 0, 0, 0.519], ["O", "9b", 0.0085, 0.3534, 0.791], ["O", "9b", 0.0512, 0.6827, 0.2836]], "relaxed_in": "r²SCAN+U (U = 1 eV on Cr)", "before_relaxation": {"source": "a calculated one from the Alexandria database", "space_group": "R3", "cell": {"a": 5.091, "c": 13.776}, "sites": [["Zn", "3a", 0, 0, 0], ["Cr", "3a", 0, 0, 0.2155], ["Cr", "3a", 0, 0, 0.7212], ["Ge", "3a", 0, 0, 0.52], ["O", "9b", 0.0084, 0.3541, 0.7924], ["O", "9b", 0.0515, 0.6823, 0.2849]]}}, "values": {"formation_energy_eV_per_atom": -2.092, "energy_above_hull_meV_per_atom": 66, "band_gap_eV": 2.8, "gap_is_direct": false, "least_direct_gap_eV": 2.82, "density_g_per_cm3": 5.72, "volume_Å3_per_atom": 9.81, "magnetic_order": "ferromagnetic", "kind_of_order_is_decided_in_this_method": true, "net_moment_μB_per_formula_unit": 6.0, "dimensions_of_bonding": 3, "is_polar": true, "nearest_neighbours_Å": {"Ge–O": 1.86, "Zn–O": 1.96, "Cr–O": 1.97}, "neighbours": {"Zn": "6 O (3 at 1.96 and 3 at 2.32 Å) [ZnO₆ octahedron, uneven bonds, angles 73 to 109°]", "Cr1": "6 O (3 at 1.97 and 3 at 2.01 Å) [CrO₆ octahedron, angles 81 to 99°]", "Cr2": "6 O (3 at 2.00 and 3 at 2.01 Å) [CrO₆ octahedron, angles 77 to 99°]", "Ge": "6 O (3 at 1.86 and 3 at 1.97 Å) [GeO₆ octahedron, angles 80 to 102°]", "O1": "1 Ge at 1.86 Å, 2 Cr at 2.00 and 2.01 Å and 1 Zn at 2.32 Å", "O2": "1 Zn at 1.96 Å, 1 Ge at 1.97 Å and 2 Cr at 1.97 and 2.01 Å"}, "shortest_distances_of_other_pairs_Å": {"Cr–Ge": 2.72, "Zn–Cr": 2.9, "Zn–Ge": 3.52, "Cr–Cr": 3.62}, "lowest_mixture_of_other_formulas": [{"formula": "ZnCr2O4", "space_group": "Fd-3m", "share_of_atoms": 0.7, "formation_energy_eV_per_atom": -2.261, "structure_is_from": "the Materials Project"}, {"formula": "GeO2", "space_group": "P4_2/mnm", "share_of_atoms": 0.3, "formation_energy_eV_per_atom": -1.917, "structure_is_from": "the Materials Project"}], "energy_above_that_mixture_meV_per_atom": 66}, "notes_on_the_results": {"notes": ["Through its 6 O, Zn shares a face with 1 Cr, edges with 3 Cr, and corners with 3 Cr and 6 Ge. Through its 6 O, Cr1 shares a face with 1 Zn, edges with 3 Ge, and corners with 3 Zn and 6 Cr (Cr–O–Cr 129 to 138°). Through its 6 O, Cr2 shares a face with 1 Ge, edges with 3 Zn, and corners with 6 Cr (Cr–O–Cr 129 to 138°) and 3 Ge. Through its 6 O, Ge shares a face with 1 Cr, edges with 3 Cr, and corners with 6 Zn and 3 Cr.", "Occupations of the d shells' natural orbitals, out of 1 for each spin, with U = 1 eV on Cr: Cr1, majority 0.98 × 3, 0.31 × 2 and minority 0.23 × 2, 0.08 × 3; Cr2, majority 0.98 × 3, 0.31 × 2 and minority 0.23 × 2, 0.09, 0.08 × 2.", "The band gap is indirect, from a point near k = (0.49, −0.32, 1.27) to the zone-boundary point k = (0, 0.5, 1). At their nearest, the two edges' k-points lie 0.28 Å⁻¹ apart. Both edges of the gap belong to the majority spin. The least direct gap within one spin lies at the zone-boundary point k = (0, 0.5, 1). Here k is in the reciprocal axes of the conventional cell."]}, "run_times": {"relaxation_and_ground_state": ["The learned potential PET-OMat, first guess at the structure, which DFT may not use (10 atoms): 15 s on 4 vCPUs (AMD EPYC).", "r²SCAN+U single point, 9 runs: from 10 s (10 atoms, 98 k-points, light settings) to 29 s (10 atoms, 432 k-points, spin-polarised) on 4 vCPUs (AMD EPYC), summing to 2.0 min.", "r²SCAN+U single point, 8 runs (spin-polarised): from 10 s (20 atoms, 54 k-points, light settings) to 95 s (40 atoms, 128 k-points) on 16 vCPUs, summing to 3.9 min.", "r²SCAN+U relaxation, 2 runs (spin-polarised): 11 s (10 atoms, 98 k-points, 6 steps) and 16 s (20 atoms, 54 k-points, 5 steps) on 16 vCPUs (AMD EPYC).", "r²SCAN+U single point with band energies, 3 runs (10 atoms, 8×8×8 k-mesh, spin-polarised): from 9 s (bands at 22 k-points) to 16 s (bands at 90 k-points) on 16 vCPUs (AMD EPYC), summing to 36 s.", "Together these used 89 vCPU-minutes."]}}